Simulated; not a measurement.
{"formula": "Sr2PdO3", "space_group": "Immm", "property": "shifts of the vibrations at Γ with pressure", "method": {"name": "harmonic modes at Γ, from force constants by perturbation theory in r²SCAN, in cells with 2% less and more volume, with the shape and atoms relaxed", "program": "The DFT code, with our own scripts for the modes and their slopes", "known_error": "In our tests on 14 insulators without moments, half of 62 measured slopes, all under 10 cm⁻¹ per GPa, were met within 0.4, and nine in ten within 1.1."}, "notes": ["A Grüneisen parameter is −d ln ν/d ln V, and a slope is that times the frequency over the bulk modulus, both at zero pressure and 0 K.", "A line whose frequency is imaginary or zero is given no shift.", "In our tests, two codes' Grüneisen parameters differed by up to 0.15 for lines above 170 cm⁻¹, and mostly by up to 0.4 for those from 90 to 150, and none under 90 was compared. For a line near 90 cm⁻¹ that pressure softens fast, they were −5.9 and −4.4.", "Polar modes are taken at their transverse frequencies.", "A negative frequency is an imaginary one."], "caution": "Some of these results are doubtful; see the notes after them.", "structure": {"cell": {"a": 3.533, "b": 4, "c": 12.797}, "sites": [["Sr", "4i", 0, 0, 0.353], ["Pd", "2a", 0, 0, 0], ["O", "2d", 0.5, 0, 0.5], ["O", "4i", 0, 0, 0.1602]], "relaxed_in": "r²SCAN", "starting_structure": "a measured one from the Crystallography Open Database"}, "values": {"highest_mode_slope_cm-1_per_GPa": null, "highest_mode_gruneisen_parameter": null, "least_gruneisen_parameter_of_modes_from_50_cm-1": null, "modes": [{"frequency_cm-1": -89, "symmetry": "B3u", "allowed_in": "infrared", "gruneisen_parameter": null, "slope_cm-1_per_GPa": null, "kinetic_energy_and_motion": "O 52%, Pd 36%"}, {"frequency_cm-1": 116, "symmetry": "B2g", "allowed_in": "Raman", "gruneisen_parameter": null, "slope_cm-1_per_GPa": null, "kinetic_energy_and_motion": "Sr 94%"}, {"frequency_cm-1": 119, "symmetry": "B3g", "allowed_in": "Raman", "gruneisen_parameter": null, "slope_cm-1_per_GPa": null, "kinetic_energy_and_motion": "Sr 99%"}, {"frequency_cm-1": 139, "symmetry": "B2u", "allowed_in": "infrared", "gruneisen_parameter": null, "slope_cm-1_per_GPa": null, "kinetic_energy_and_motion": "Sr 46%, Pd 43%"}, {"frequency_cm-1": 180, "symmetry": "B1u", "allowed_in": "infrared", "gruneisen_parameter": null, "slope_cm-1_per_GPa": null, "kinetic_energy_and_motion": "Pd 54%, Sr 38%"}, {"frequency_cm-1": 183, "symmetry": "B3u", "allowed_in": "infrared", "gruneisen_parameter": null, "slope_cm-1_per_GPa": null, "kinetic_energy_and_motion": "O 46%, Sr 32%, Pd 21%"}, {"frequency_cm-1": 188, "symmetry": "B2g", "allowed_in": "Raman", "gruneisen_parameter": null, "slope_cm-1_per_GPa": null, "kinetic_energy_and_motion": "O 94%"}, {"frequency_cm-1": 207, "symmetry": "Ag", "allowed_in": "Raman", "gruneisen_parameter": null, "slope_cm-1_per_GPa": null, "kinetic_energy_and_motion": "Sr 100%"}, {"frequency_cm-1": 241, "symmetry": "B1u", "allowed_in": "infrared", "gruneisen_parameter": null, "slope_cm-1_per_GPa": null, "kinetic_energy_and_motion": "O 92%"}, {"frequency_cm-1": 246, "symmetry": "B3u", "allowed_in": "infrared", "gruneisen_parameter": null, "slope_cm-1_per_GPa": null, "kinetic_energy_and_motion": "O 87%"}, {"frequency_cm-1": 270, "symmetry": "B3g", "allowed_in": "Raman", "gruneisen_parameter": null, "slope_cm-1_per_GPa": null, "kinetic_energy_and_motion": "O 99%"}, {"frequency_cm-1": 316, "symmetry": "B2u", "allowed_in": "infrared", "gruneisen_parameter": null, "slope_cm-1_per_GPa": null, "kinetic_energy_and_motion": "O 89%"}, {"frequency_cm-1": 464, "symmetry": "B1u", "allowed_in": "infrared", "gruneisen_parameter": null, "slope_cm-1_per_GPa": null, "kinetic_energy_and_motion": "O 87%; stretches Pd–O"}, {"frequency_cm-1": 544, "symmetry": "Ag", "allowed_in": "Raman", "gruneisen_parameter": null, "slope_cm-1_per_GPa": null, "kinetic_energy_and_motion": "O 100%; stretches Pd–O"}, {"frequency_cm-1": 624, "symmetry": "B2u", "allowed_in": "infrared", "gruneisen_parameter": null, "slope_cm-1_per_GPa": null, "kinetic_energy_and_motion": "O 86%; stretches Pd–O"}], "bulk_modulus_GPa": 105, "percent_change_of_axes_for_1_percent_of_volume": {"a": 0.54, "b": 0.22, "c": 0.24}}, "ground_state": {"method": "r²SCAN", "program": "dft", "energy_above_hull_meV_per_atom": 0, "magnetic_order": "none"}, "notes_on_the_results": {"notes": ["An imaginary frequency means that in r²SCAN the crystal would distort along that vibration. Moving the atoms along the vibration at 89i cm⁻¹ would lower the space group to Imm2.", "No shift counts as a value, since the structure is unstable as calculated.", "Its harmonic spectrum, by frozen waves, has a mode of 89i cm⁻¹ at Γ, so the crystal may distort at 0 K, and all of this is for the undistorted structure.", "The remaining notes are on the crystal's structure and ground state.", "In our tests on compounds of Rh, Ir, Pd, Pt or Au with oxygen or a halogen, so narrow a gap in r²SCAN was typically 45 to 65% narrower than HSE06's, which may itself be too wide."]}, "run_times": {"this_property": ["r²SCAN relaxation in a fixed cell, 6 runs (6 atoms, 405 k-points): from 11 s (1 step) to 22 s (4 steps) on 4 vCPUs (AMD EPYC), summing to 90 s.", "r²SCAN DFPT Γ-point phonons with their ground state, 3 runs (6 atoms, 243 k-points): 12 to 14 s each on 16 vCPUs (AMD EPYC), summing to 39 s.", "Together these used 16 vCPU-minutes."]}}